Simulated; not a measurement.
{"formula": "C8H7N3OS", "space_group": "P2_1/c", "property": "band gap", "method": {"name": "HSE06, without phonons or spin–orbit coupling, but for the values that name the coupling", "program": "dft", "known_error": ""}, "notes": ["Coordinates of k are in the reciprocal axes of the conventional cell."], "structure": {"cell": {"a": 9.77, "b": 4.118, "c": 19.917, "beta": 100.25}, "sites": [["C", "4e", 0.0009, 0.1014, 0.1753], ["C", "4e", 0.0558, 0.1155, 0.8736], ["C", "4e", 0.1349, 0.6192, 0.575], ["C", "4e", 0.1367, 0.2234, 0.1763], ["C", "4e", 0.2056, 0.7253, 0.5231], ["C", "4e", 0.3366, 0.6148, 0.5226], ["C", "4e", 0.3422, 0.1869, 0.1201], ["C", "4e", 0.3994, 0.5636, 0.8437], ["H", "4e", 0.0542, 0.68, 0.285], ["H", "4e", 0.1596, 0.2113, 0.8736], ["H", "4e", 0.1501, 0.6081, 0.9857], ["H", "4e", 0.3336, 0.0807, 0.3047], ["H", "4e", 0.3578, 0.6914, 0.3445], ["H", "4e", 0.3948, 0.6849, 0.4833], ["H", "4e", 0.407, 0.0514, 0.3935], ["O", "4e", 0.198, 0.0787, 0.7172], ["N", "4e", 0.008, 0.725, 0.5765], ["N", "4e", 0.2053, 0.0983, 0.1235], ["N", "4e", 0.4047, 0.0869, 0.0711], ["S", "4e", 0.4343, 0.0633, 0.6835]], "relaxed_in": "r²SCAN+rVV10", "starting_structure": "a measured one from the Crystallography Open Database"}, "values": {"band_gap_eV": 2.82, "gap_type": "indirect", "valence_top_at": "zone-boundary point k = (0.5, 0.5, −0.5)", "conduction_bottom_at": "Γ", "least_direct_gap_eV": 3.29, "least_direct_gap_at": "zone-boundary point k = (0, 0.5, 0.5)", "band_gap_with_spin_orbit_eV": 2.82}, "ground_state": {"method": "r²SCAN+rVV10", "program": "dft", "energy_above_hull_meV_per_atom": 241, "band_gap_eV": 2.18, "magnetic_order": "none"}, "notes_on_the_results": {"notes": ["Spin–orbit coupling doesn't change the gap in r²SCAN on this structure, and so is taken not to change HSE06's."]}, "run_times": {"this_property": ["HSE06 single point with band energies (80 atoms, 18 k-points, bands at 8 k-points): 80 s on 32 vCPUs (Intel Xeon).", "r²SCAN single point, 2 runs (80 atoms): 8 s (12 k-points) and 29 s (60 k-points) on 16 vCPUs (Intel Xeon).", "r²SCAN single point with band energies, 4 runs (80 atoms, 12 k-points): from 7 s (bands at 9 k-points) to 52 s (bands at 64 k-points) on 16 vCPUs, summing to 1.7 min.", "r²SCAN+SOC single point with band energies (80 atoms, 12 k-points, with a search for the band edges over many further k-points): 37 s on 16 vCPUs (Intel Xeon).", "Together these used 90 vCPU-minutes.", "Of these, the runs added for a study of the band edges with spin–orbit coupling (methods run: r²SCAN, r²SCAN+SOC) used 47 vCPU-minutes.", "A calculation may also rest on runs that weren't added for it."]}}